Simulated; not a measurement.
{"formula": "CsWH2F8", "space_group": "P-1", "property": "orbital make-up of the electronic states", "method": {"name": "r²SCAN+U (U = 3 eV on W), with Löwdin's projections of the states", "program": "our DFT code", "known_error": "In our tests on eleven compounds of Cr to Ni, VASP's U, which acts on other orbitals than our DFT code's, gave the d states 1 to 9 points more of the valence edge, in one made the lowest empty state another band's, and moved the d states' centre up by up to 0.4 eV and the anion's p down by up to 0.6 in the five where those were compared, while another choice of orbitals often changes a share by 10 to 60% of itself."}, "notes": ["Our DFT code projects the states on free atoms' orbitals, made orthogonal by Löwdin's method, and our own script averages over energy, so counts and shares are approximate.", "A shell's centre is the mean energy of the middle 80% of its filled states, over all its element's atoms, and its marks are the means around their 10% and 90% points. Its count includes its share of the bonds, so a formally empty shell has one too.", "What a shell has below the lowest energy that is counted, as in the 2s bands of N, O and F, is left out, so its count can be short.", "Energies are from the valence-band top, and states are counted down to −12 eV, or −17 for Cs 5p. A shell may have gaps between its marks, so its centre is a mean and needn't be a level. Weight in a distant band can pull a mark far out, and the centre too.", "The U lowers the filled states of the shell that it acts on and raises the empty ones, so these figures depend on its size.", "The shares of the highest filled and the lowest empty state are means over any states that are degenerate with them. Those within 0.3 eV can differ, since a flatter band nearby can outweigh that state.", "The rest of the states lies in shells that aren't named, such as most elements' outer s, or in no orbital, as between the atoms. Most metals' empty p shells aren't projected on, so their neighbours' counts and shares take in part of that weight.", "The empty d shell of Cs isn't projected on, so the other atoms' shares take in part of that weight.", "These states are calculated without spin–orbit coupling, which would split Cs 5p and W 5d.", "The remaining notes are on the crystal's structure and ground state.", "The gap in r²SCAN+U may be too narrow, but a U on Mo or W can also open a gap in a crystal that is really a metal.", "The magnetic orders were compared without spin–orbit coupling, which is strong on W, and can change which is lowest.", "r²SCAN+U can choose the wrong magnetic order, or give one to a crystal that really has none.", "A U can give moments to a compound with one d electron that really has none, as it does the metal SrVO₃, and VO₂, whose ions really pair."], "caution": "The crystal's structure or ground state is in some doubt; see the notes after the results.", "values": {"filled_shells": {"Cs 5p": {"electrons_per_atom": 6.0, "centre_eV": -7.18, "lower_mark_eV": -7.5, "upper_mark_eV": -5.9}, "W 5d": {"electrons_per_atom": 2.9, "centre_eV": -5.73, "lower_mark_eV": -7.6, "upper_mark_eV": -0.1}, "H 1s": {"electrons_per_atom": 0.2, "centre_eV": -8.68, "lower_mark_eV": -8.9, "upper_mark_eV": -7.8}, "F 2p": {"electrons_per_atom": 5.6, "centre_eV": -5.08, "lower_mark_eV": -7.6, "upper_mark_eV": -3.9}}, "shares_within_0.3_eV_of_the_valence_band_top_percent": {"W 5d": 57, "F 2p": 40, "the rest": 3}, "shares_within_0.3_eV_of_the_conduction_band_bottom_percent": {"W 5d": 71, "F 2p": 25, "the rest": 4}, "shares_of_the_highest_filled_state_percent": {"W 5d": 56, "F 2p": 41, "the rest": 2}, "shares_of_the_lowest_empty_state_percent": {"W 5d": 70, "F 2p": 24, "H 1s": 1, "the rest": 5}, "other_spins_edge_below_the_valence_band_top_eV": 3.5, "other_spins_edge_above_the_conduction_band_bottom_eV": 0.52, "top_and_bottom_have_opposite_spins": false}, "structure": {"cell": {"a": 5.007, "b": 5.164, "c": 8.423, "alpha": 83.36, "beta": 89.9, "gamma": 67.45}, "sites": [["Cs", "1a", 0, 0, 0], ["W", "1b", 0, 0, 0.5], ["H", "2i", 0.4435, 0.3297, 0.2192], ["F", "2i", 0.2278, 0.7865, 0.3406], ["F", "2i", 0.2115, 0.2257, 0.4825], ["F", "2i", 0.2584, 0.7607, 0.6776], ["F", "2i", 0.3274, 0.3461, 0.1263]], "relaxed_in": "r²SCAN+U (U = 3 eV on W)", "starting_structure": "a calculated one from the Alexandria database"}, "ground_state": {"method": "r²SCAN+U", "program": "our DFT code", "energy_above_hull_meV_per_atom": 29, "magnetic_order": "ferromagnetic", "kind_of_order_is_decided_in_this_method": false}, "notes_on_the_results": {"notes": ["The highest energy at which Cs 5p holds most of the states is −6.99 eV, with no empty range between that and the next filled states.", "The remaining notes are on the crystal's structure and ground state.", "The magnetic order is undecided, since the lowest states are too close to rank with confidence.", "The gap depends on the order: in r²SCAN+U and on the same k-points, another state, with opposed spins and no net moment, has a gap that is 0.12 eV wider.", "The electrons with a U may settle in several states, and this is the lowest that a search found in this cell."]}, "run_times": {"this_property": ["Our DFT code, r²SCAN+U single point with density of states (12 atoms, 108 k-points, 1,008-point k-mesh for the density of states, spin-polarised): 1.8 min on 16 vCPUs (Intel Xeon)."]}}